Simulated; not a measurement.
{"formula": "Zr2Zn2Sn", "space_group": "Cmmm", "property": "orbital make-up of the electronic states", "method": {"name": "r²SCAN, with Löwdin's projections of the states", "program": "our DFT code", "known_error": "In our tests on 61 crystals, our DFT code and VASP agreed within 0.05 eV on a centre and 1 point on a share nine times in ten, but another choice of orbitals often changes a share by 10 to 60% of itself, and typically moves a centre by 0.1 eV, or by 0.3 for an early metal's d and 0.7 for a metal's p."}, "notes": ["Our DFT code projects the states on free atoms' orbitals, made orthogonal by Löwdin's method, and our own script averages over energy, so counts and shares are approximate.", "A shell's centre is the mean energy of the middle 80% of its filled states, over all its element's atoms, and its marks are the means around their 10% and 90% points. Its count includes its share of the bonds, so a formally empty shell has one too.", "In our tests against measurement (in arXiv:1505.05245 and arXiv:2007.11150), r²SCAN put the d states of Zn and Cd 1.6 to 3.2 eV too high.", "Energies are from the Fermi level, and states are counted down to −17 eV. A shell may have gaps between its marks, so its centre is a mean and needn't be a level. Weight in a distant band can pull a mark far out, and the centre too.", "Densities of states are of both spins, and are converged to about 5%, except beside narrow peaks and in dips. Those at the Fermi level are averaged over about 0.1 eV, so beside a steep edge they take in its tail.", "The rest of the states lies in shells that aren't named, such as most elements' outer s, or in no orbital, as between the atoms. Most metals' empty p shells aren't projected on, so their neighbours' counts and shares take in part of that weight.", "These states are calculated without spin–orbit coupling, which would split Sn 5p."], "values": {"filled_shells": {"Zr 4d": {"electrons_per_atom": 3.5, "centre_eV": -2.07, "lower_mark_eV": -5.8, "upper_mark_eV": -0.6}, "Zn 3d": {"electrons_per_atom": 9.9, "centre_eV": -7.69, "lower_mark_eV": -8.2, "upper_mark_eV": -7.2}, "Sn 5s": {"electrons_per_atom": 1.4, "centre_eV": -8.39, "lower_mark_eV": -10.0, "upper_mark_eV": -4.4}, "Sn 5p": {"electrons_per_atom": 3.2, "centre_eV": -3.44, "lower_mark_eV": -6.7, "upper_mark_eV": -1.4}}, "states_at_the_fermi_level_per_eV_per_atom": 0.48, "mean_states_per_eV_per_atom_in_ranges_from_the_fermi_level": {"−1.5 to 0 eV": 0.59, "−0.3 to 0 eV": 0.29, "0 to 0.3 eV": 0.58, "0 to 1.5 eV": 0.67}, "shares_at_the_fermi_level_percent": {"Zr 4d": 79, "Sn 5p": 4, "Zn 3d": 1, "Sn 5s": 1, "the rest": 15}, "states_at_the_fermi_level_per_eV_per_atom_of_its_element": {"Zr 4d": 0.94, "Zn 3d": 0.018, "Sn 5s": 0.018, "Sn 5p": 0.094}}, "structure": {"cell": {"a": 4.294, "b": 13.396, "c": 3.274}, "sites": [["Zr", "4i", 0, 0.122, 0], ["Zn", "4j", 0, 0.2965, 0.5], ["Sn", "2c", 0.5, 0, 0.5]], "relaxed_in": "r²SCAN", "starting_structure": "a calculated one from the Alexandria database"}, "ground_state": {"method": "r²SCAN", "program": "our DFT code", "energy_above_hull_meV_per_atom": 53, "magnetic_order": "none"}, "notes_on_the_results": {"notes": ["Within 1.5 eV of the Fermi level the density of states, per eV and atom and averaged over about 0.1 eV, is highest (0.97) at +1.30 eV. Within 1.5 eV of the Fermi level it is lowest (0.22) at −0.30 eV."]}, "run_times": {"this_property": ["Our DFT code, r²SCAN single point with density of states (5 atoms, 891 k-points, 5,120-point k-mesh for the density of states): 19 s on 16 vCPUs (AMD EPYC)."]}}